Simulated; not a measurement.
{"material": "amorphous SiO₂/largely crystalline HfO₂ with an oxide layer of 75% Ta and 25% Sr", "family": "dipole layers between amorphous silica and largely crystalline hafnia", "design": {"dopant": "Ta", "codopant": "Sr", "share": 25}, "added_cations_1e14_per_cm2": {"Sr": 1.81, "Ta": 5.44}, "method": "Learned potentials made this structure. NEP89 quenched the two films, and PET-MAD relaxed them, and then, with every mass set to 25 u, melted the middle of the stack at 5000 K, held it at 3200 K for 4.5 ps, cooled it to 1400 K in 9 ps and then to 100 K, and relaxed it. r²SCAN at 500 eV (PAW, Γ point, dipole correction) then relaxed it for up to 12 steps, towards 0.12 eV/Å. Atoms tagged 0 stayed where the potentials put them, and those tagged 2 moved as one body. The undoped stacks' and crystalline oxides' values were calculated beforehand in the DFT code, with the same PAW files. A threshold shift is the vacuum step of a blank, which is the same stack with a layer of HfO₂, less this stack's.", "check_against_measurements": "This method missed its check: for six elements, differences between mean shifts were 0.32 V off, where 0.25 was allowed and predicting no change gives 0.44. That supports a large change's direction, and not its size. The other quantities are unchecked. Measured with Sr alone, in other stacks: the most negative of five caps of unknown dose (Kirsch et al., Applied Physics Letters, 2008), whose shifts were 0.25 to 0.6 V in size (Sivasubramani et al., VLSI Symposium 2007).", "limits": "There is no silicon channel, gate metal or fixed charge, and the layer was put at the interface by hand. The potentials have no explicit long-range electrostatics. PET-MAD's energies favour large dipoles more than r²SCAN's do, so it probably exaggerates differences between layers. The slab's free faces can set its gap. The melt's height is fixed by an assumed volume for each oxide, which the added thickness mostly repeats.", "note": "This is one small glass. Its step scatters from glass to glass by 0.6 to 1.2 V, depending on the layer, so only the mean of many is a prediction. A state's shares are as the DFT code divides it among the atoms, and another division would give other shares.", "zero_of_the_shifts": "The blank only adds HfO₂ to HfO₂, which should shift nothing, yet its vacuum step lies 0.26 ± 0.05 V from that of the stack with no layer, for an unknown cause. So the zero of these shifts is unsure by about that much, and those from the blank were mostly more negative than the measured ones.", "threshold_shift_of_all_cells_V": {"mean": -0.465, "standard_error": 0.065, "cells": 127, "mean_from_the_stack_with_no_layer": -0.205}, "r2SCAN": {"vacuum_step_hafnia_less_silica_eV": -1.874, "slab_gap_eV": 3.506, "highest_filled_state_shares": {"O": 0.94, "Si": 0.03, "Hf": 0.01, "Ta": 0.0, "Sr": 0.01}, "lowest_empty_state_shares": {"O": 0.34, "Si": 0.0, "Hf": 0.09, "Ta": 0.56, "Sr": 0.0}, "threshold_shift_V": 0.33, "largest_force_left_eV_per_angstrom": 0.1, "dopants": {"Sr": {"effective_coordination_number": 4.21, "oxygen_bond_angstrom": 2.491, "share_of_its_oxygens_on_Si": 0.4, "share_of_its_oxygens_on_Hf": 0.5}, "Ta": {"effective_coordination_number": 5.04, "oxygen_bond_angstrom": 1.948, "share_of_its_oxygens_on_Si": 0.23, "share_of_its_oxygens_on_Hf": 0.73}}, "Si_O_Si_bridges": 43, "oxygens_on_one_Si": 10, "O_O_bonds": 0}, "structure_from_the_learned_potentials": {"cell_angstrom": [10.5, 10.5, 30.0], "elements": "O Si Si Si O O O Si O O O O O O O Si O O Si Si O O Si O O Si O O Si O Si O Si O Si O O O Si O O O O O Si Si O O O Si O O O O Si O O Si O O O O O Si O Si O Si Si Si O O O O O Hf O Hf O O Hf Hf Hf Hf Hf O O O Hf O O O O Hf O Hf O O O O O O O O O O O O O Hf O Hf Hf O Hf Hf O O O O Hf Hf O O O Hf O O Hf O Hf Hf Hf O O O Hf O O O O Hf O O O Ta O O O Ta O Ta O Sr O O O O O O O O Ta Ta O O O Ta Sr", "tags": "1110101001101010110001001000111010000111111011110110101010000101001110101111211111112121212222212212122212221221222111112111222111222211221221211111111111111111111111111", "positions_angstrom": [[1.004, 8.08, 13.276], [5.823, 9.787, 10.211], [10.058, 7.543, 12.851], [6.634, 8.382, 7.636], [5.839, 2.138, 12.924], [3.826, 2.789, 8.951], [6.561, 0.587, 10.85], [9.465, 2.589, 8.404], [0.504, 2.255, 7.94], [5.893, 4.689, 13.704], [9.914, 7.604, 11.23], [0.215, 10.23, 7.898], [3.964, 9.398, 14.252], [9.564, 5.928, 6.217], [3.618, 1.457, 11.264], [0.152, 10.073, 6.262], [10.174, 3.72, 11.884], [5.721, 8.821, 11.48], [8.408, 1.641, 5.967], [4.251, 2.934, 7.411], [5.741, 6.997, 7.638], [4.51, 3.877, 11.432], [5.97, 5.375, 7.559], [7.142, 5.053, 6.495], [6.341, 6.386, 11.114], [5.689, 0.572, 6.229], [8.088, 7.968, 7.093], [10.138, 7.206, 8.527], [9.651, 2.177, 11.574], [9.754, 6.086, 13.557], [7.124, 5.18, 10.4], [8.391, 1.663, 7.602], [3.564, 2.908, 10.559], [6.766, 9.087, 9.078], [2.854, 0.858, 6.275], [1.548, 0.157, 5.603], [4.211, 0.313, 5.559], [1.582, 0.499, 10.032], [9.953, 6.559, 9.996], [9.341, 3.187, 18.537], [7.071, 3.941, 11.415], [6.951, 10.322, 13.439], [2.061, 0.723, 14.05], [4.683, 4.481, 7.112], [7.489, 8.92, 13.975], [0.503, 1.067, 13.829], [0.42, 2.692, 14.198], [9.417, 2.181, 9.968], [3.076, 2.492, 6.35], [5.795, 3.715, 12.468], [0.727, 5.596, 10.266], [6.43, 4.784, 8.995], [8.605, 5.695, 10.084], [9.149, 4.119, 8.007], [5.678, 7.381, 12.153], [2.651, 0.53, 7.885], [4.303, 10.062, 9.705], [9.586, 7.378, 6.994], [9.504, 0.503, 5.569], [8.792, 3.213, 5.568], [6.974, 1.133, 5.378], [2.032, 3.432, 10.642], [6.045, 9.573, 6.723], [3.042, 0.065, 10.663], [5.433, 1.809, 7.266], [8.686, 4.574, 6.514], [0.214, 1.136, 12.206], [6.895, 1.054, 12.379], [1.064, 4.469, 11.356], [1.196, 0.878, 8.519], [8.317, 1.8, 12.361], [10.424, 8.464, 6.096], [5.971, 10.269, 18.787], [2.661, 5.627, 19.835], [1.298, 3.022, 20.906], [4.587, 6.463, 19.28], [10.097, 1.279, 22.806], [3.122, 3.824, 20.522], [4.969, 7.824, 20.745], [8.415, 2.604, 20.926], [3.282, 0.331, 15.514], [9.962, 3.819, 20.453], [10.139, 9.649, 20.526], [6.57, 9.226, 20.488], [6.597, 5.058, 24.195], [8.29, 5.169, 20.63], [4.848, 9.01, 24.559], [4.798, 2.591, 20.99], [4.848, 7.642, 23.089], [1.614, 5.012, 12.782], [3.092, 3.808, 22.609], [6.596, 6.526, 22.8], [10.1, 3.808, 22.612], [10.096, 5.057, 24.198], [3.094, 1.279, 22.804], [4.827, 1.319, 19.367], [4.844, 3.761, 24.56], [1.349, 9.007, 24.561], [3.028, 8.002, 18.893], [10.096, 6.527, 22.805], [4.853, 10.444, 20.932], [1.349, 3.76, 24.572], [1.346, 0.95, 24.621], [8.346, 0.953, 24.62], [3.827, 5.596, 17.339], [8.343, 6.205, 24.618], [6.604, 3.806, 22.612], [4.848, 0.951, 24.613], [10.319, 5.561, 19.408], [4.847, 2.392, 23.088], [6.604, 9.055, 22.606], [10.362, 4.904, 17.273], [1.346, 7.642, 23.086], [1.345, 6.203, 24.619], [8.347, 7.644, 23.087], [1.241, 7.008, 19.303], [6.539, 5.713, 19.015], [1.342, 8.006, 21.003], [10.025, 8.207, 19.069], [3.192, 0.374, 18.963], [10.097, 10.304, 24.192], [3.016, 9.549, 20.463], [10.138, 0.552, 18.946], [1.137, 6.716, 17.269], [3.098, 6.528, 22.804], [6.599, 10.307, 24.191], [10.099, 9.056, 22.605], [8.171, 0.048, 20.386], [6.614, 4.007, 20.432], [8.24, 7.875, 20.954], [1.346, 2.394, 23.095], [8.349, 2.396, 23.093], [3.096, 10.303, 24.191], [8.352, 3.762, 24.57], [2.868, 7.037, 14.817], [5.243, 0.182, 16.266], [3.096, 5.056, 24.196], [6.6, 1.278, 22.801], [7.964, 0.385, 17.41], [4.848, 6.204, 24.622], [8.35, 9.01, 24.562], [2.993, 7.576, 16.638], [3.096, 9.055, 22.604], [4.863, 5.039, 20.685], [2.231, 9.449, 16.467], [8.457, 1.406, 18.886], [2.783, 9.405, 11.73], [1.354, 0.007, 20.898], [8.769, 6.214, 17.481], [2.932, 3.862, 17.101], [5.03, 8.022, 17.084], [2.925, 8.223, 13.264], [9.434, 4.475, 15.568], [7.392, 5.774, 15.093], [7.517, 8.796, 15.618], [3.293, 2.366, 16.093], [4.136, 7.022, 12.437], [1.387, 3.77, 18.108], [6.646, 2.47, 19.054], [1.515, 4.668, 15.734], [7.203, 8.196, 18.685], [10.052, 0.274, 14.788], [8.299, 6.689, 19.266], [6.307, 9.439, 17.062], [8.947, 8.553, 13.442], [6.539, 7.623, 13.546], [3.852, 3.15, 18.676], [0.388, 4.509, 14.218], [10.07, 9.561, 16.718]]}, "structure_after_r2SCAN": {"cell_angstrom": [10.5, 10.5, 30.0], "elements": "O Si Si Si O O O Si O O O O O O O Si O O Si Si O O Si O O Si O O Si O Si O Si O Si O O O Si O O O O O Si Si O O O Si O O O O Si O O Si O O O O O Si O Si O Si Si Si O O O O O Hf O Hf O O Hf Hf Hf Hf Hf O O O Hf O O O O Hf O Hf O O O O O O O O O O O O O Hf O Hf Hf O Hf Hf O O O O Hf Hf O O O Hf O O Hf O Hf Hf Hf O O O Hf O O O O Hf O O O Ta O O O Ta O Ta O Sr O O O O O O O O Ta Ta O O O Ta Sr", "tags": "1110101001101010110001001000111010000111111011110110101010000101001110101111211111112121212222212212122212221221222111112111222111222211221221211111111111111111111111111", "positions_angstrom": [[0.912, 8.223, 13.144], [5.832, 9.822, 10.202], [9.936, 7.714, 12.789], [6.634, 8.382, 7.636], [5.8, 2.219, 12.876], [3.826, 2.789, 8.951], [6.571, 0.627, 10.83], [9.465, 2.589, 8.404], [0.504, 2.255, 7.94], [5.78, 4.776, 13.676], [9.688, 7.82, 11.181], [0.215, 10.23, 7.898], [3.71, 9.553, 14.344], [9.564, 5.928, 6.217], [3.562, 1.567, 11.268], [0.152, 10.073, 6.262], [10.117, 3.82, 11.781], [5.708, 8.863, 11.476], [8.408, 1.641, 5.967], [4.251, 2.934, 7.411], [5.741, 6.997, 7.638], [4.489, 3.973, 11.386], [5.97, 5.375, 7.559], [7.142, 5.053, 6.495], [6.261, 6.424, 11.119], [5.689, 0.572, 6.229], [8.088, 7.968, 7.093], [10.138, 7.206, 8.527], [9.61, 2.269, 11.547], [9.701, 6.208, 13.38], [7.091, 5.242, 10.399], [8.391, 1.663, 7.602], [3.525, 3.004, 10.535], [6.766, 9.087, 9.078], [2.854, 0.858, 6.275], [1.548, 0.157, 5.603], [4.211, 0.313, 5.559], [1.576, 0.535, 10.037], [9.883, 6.685, 10.031], [9.009, 3.478, 18.577], [7.058, 4.02, 11.436], [6.88, 10.415, 13.422], [2.018, 1.183, 14.064], [4.683, 4.481, 7.112], [7.386, 9.03, 14.019], [0.425, 1.304, 13.835], [0.052, 2.884, 14.232], [9.381, 2.17, 9.954], [3.076, 2.492, 6.35], [5.749, 3.796, 12.439], [0.694, 5.832, 10.454], [6.43, 4.784, 8.995], [8.566, 5.771, 10.085], [9.149, 4.119, 8.007], [5.63, 7.436, 12.17], [2.651, 0.53, 7.885], [4.311, 10.138, 9.724], [9.586, 7.378, 6.994], [9.504, 0.503, 5.569], [8.792, 3.213, 5.568], [6.974, 1.133, 5.378], [2.016, 3.604, 10.588], [6.045, 9.573, 6.723], [3.049, 0.157, 10.67], [5.433, 1.809, 7.266], [8.686, 4.574, 6.514], [0.21, 1.289, 12.207], [6.866, 1.138, 12.349], [1.034, 4.572, 11.388], [1.196, 0.878, 8.519], [8.291, 1.877, 12.358], [10.424, 8.464, 6.096], [5.632, 10.568, 18.786], [2.306, 5.952, 19.899], [0.94, 3.348, 20.96], [4.242, 6.761, 19.347], [9.733, 1.634, 22.843], [2.765, 4.145, 20.563], [4.612, 8.166, 20.784], [8.053, 2.938, 20.965], [3.08, 0.581, 15.554], [9.615, 4.131, 20.48], [9.801, 9.944, 20.56], [6.225, 9.547, 20.511], [6.233, 5.413, 24.232], [7.949, 5.485, 20.662], [4.484, 9.365, 24.596], [4.458, 2.92, 21.032], [4.485, 7.997, 23.126], [1.576, 4.994, 12.863], [2.729, 4.162, 22.646], [6.233, 6.88, 22.837], [9.736, 4.162, 22.649], [9.733, 5.411, 24.234], [2.731, 1.633, 22.84], [4.5, 1.638, 19.399], [4.48, 4.116, 24.596], [0.986, 9.361, 24.598], [2.699, 8.308, 18.91], [9.732, 6.881, 22.841], [4.524, 10.781, 20.959], [0.985, 4.115, 24.608], [0.982, 1.304, 24.658], [7.983, 1.308, 24.657], [3.53, 5.893, 17.423], [7.979, 6.559, 24.655], [6.24, 4.16, 22.648], [4.484, 1.306, 24.65], [10.0, 5.873, 19.454], [4.484, 2.747, 23.125], [6.24, 9.41, 22.642], [10.093, 5.227, 17.288], [0.982, 7.996, 23.123], [0.982, 6.558, 24.655], [7.984, 7.998, 23.124], [0.913, 7.327, 19.321], [6.189, 6.012, 19.07], [0.965, 8.325, 21.026], [9.674, 8.504, 19.083], [2.874, 0.679, 18.981], [9.733, 10.658, 24.229], [2.69, 9.866, 20.481], [9.804, 0.86, 19.002], [0.826, 7.0, 17.286], [2.735, 6.882, 22.841], [6.235, 10.662, 24.228], [9.735, 9.411, 22.642], [7.822, 0.366, 20.426], [6.252, 4.323, 20.469], [7.9, 8.202, 20.99], [0.982, 2.749, 23.132], [7.985, 2.751, 23.13], [2.732, 10.658, 24.227], [7.988, 4.116, 24.607], [2.634, 7.188, 14.866], [5.06, 0.474, 16.201], [2.732, 5.41, 24.232], [6.237, 1.632, 22.838], [7.671, 0.686, 17.434], [4.485, 6.558, 24.658], [7.986, 9.365, 24.599], [2.734, 7.867, 16.645], [2.732, 9.41, 22.641], [4.508, 5.366, 20.755], [1.972, 9.731, 16.487], [8.122, 1.708, 18.931], [2.812, 9.518, 11.765], [1.018, 0.308, 20.911], [8.428, 6.448, 17.541], [2.638, 4.142, 17.148], [4.744, 8.343, 17.069], [2.823, 8.323, 13.279], [9.221, 4.842, 15.562], [7.012, 5.875, 15.259], [7.305, 9.015, 15.666], [3.071, 2.595, 16.253], [4.091, 7.121, 12.528], [1.079, 4.068, 18.152], [6.31, 2.781, 19.081], [1.303, 4.883, 15.76], [6.869, 8.491, 18.723], [10.066, 0.385, 14.768], [7.974, 6.986, 19.307], [6.061, 9.732, 17.07], [8.872, 8.654, 13.564], [6.477, 7.706, 13.578], [3.537, 3.474, 18.764], [0.209, 4.704, 14.213], [9.844, 9.886, 16.78]]}, "run_times": ["melt and quench of 2 cells with the learned potential PET-MAD, 64 runs (169 atoms): 2,132 to 3,980 s each on 4 vCPUs (AMD EPYC, Intel Xeon).", "r²SCAN relaxation, 128 runs (169 atoms): 130 to 752 s each on 16 vCPUs (AMD EPYC, Intel Xeon).", "HSE06 single point, 4 runs (169 atoms): 419 to 652 s each on 16 vCPUs (AMD EPYC)."]}